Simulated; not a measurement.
{"formula": "NaV2O5", "space_group": "Pmmn", "property": "relaxed structure and ground state", "method": {"name": "PBE", "program": "dft", "in_general": "The crystal is relaxed with density functional theory in a plane-wave PAW code, using PBE, a GGA functional, with spin. DFT starts from a learned potential's guess (PET-MAD or PET-OMat) where that lies near the starting structure, and from the starting structure too where the guess goes far. A few collinear magnetic orders are tried wherever a moment survives, and the relaxation keeps the starting symmetry unless such an order lowers it. All this is at 0 K, for perfectly ordered crystals, without zero-point energy, spin–orbit coupling, a Hubbard U or long-range dispersion forces."}, "structure": {"origin_choice": 2, "cell": {"a": 3.598, "b": 11.37, "c": 5.092}, "sites": [["Na", "2a", 0.25, 0.25, 0.1273], ["V", "4e", 0.25, 0.6004, 0.4029], ["O", "2b", 0.25, 0.75, 0.5327], ["O", "4e", 0.25, 0.0723, 0.4815], ["O", "4e", 0.25, 0.6201, 0.0881]], "relaxed_in": "PBE", "starting_structure": "a measured one from the Crystallography Open Database", "before_relaxation": {"space_group": "Pmmn", "origin_choice": 2, "cell": {"a": 3.61, "b": 11.311, "c": 4.8}, "sites": [["Na", "2a", 0.25, 0.25, 0.1408], ["V", "4e", 0.25, 0.5979, 0.3922], ["O", "2b", 0.25, 0.75, 0.5195], ["O", "4e", 0.25, 0.073, 0.4877], ["O", "4e", 0.25, 0.6145, 0.058]]}}, "values": {"volume_Å3_per_atom": 13.02, "density_g_per_cm3": 3.27, "formation_energy_eV_per_atom": -2.358, "band_gap_eV": 0.73, "least_direct_gap_eV": 0.78, "magnetic_order": "antiferromagnetic", "net_spin_moment_μB_per_formula_unit": 0.0, "largest_atomic_spin_moment_μB": 0.31}, "measured": ["Measured at 295 K: a = 3.610 Å, b = 11.311 Å and c = 4.800 Å (Meetsma et al., Acta Crystallographica C, 1998; COD 2007864). The relaxed volume is 6.3% larger. In the measured cell, the relaxed fractional coordinates put every atom within 0.16 Å of its measured place."], "notes_on_the_results": {"notes": ["Relaxed NaV₂O₅: space group Pmmn, 16 atoms in the primitive cell, 13.02 Å³ per atom, 3.27 g/cm³", "Neighbours: Na has 8 O (2 at 2.50, 4 at 2.57 and 2 at 2.71 Å). V has 5 O (1 at 1.62 and 4 at 1.82 to 2.00 Å) [VO₅ square pyramid]. O1 has 2 V at 1.82 Å (138° apart) and 2 Na at 2.50 Å. O2 has 3 V (2 at 1.92 and 1 at 2.00 Å) and 1 Na at 2.71 Å. O3 has 1 V at 1.62 Å and 2 Na at 2.57 Å. The shortest V–V distance is 3.07 Å, Na–V 3.44 Å and Na–Na 3.60 Å.", "Formation energy: −2.358 eV per atom, from bcc Na (space group Im-3m), bcc V (space group Im-3m) and O₂ molecules.", "Magnetism: antiferromagnetic, with no net moment. Spins are opposed in half of the V–V pairs at 3.07 Å and in none at 3.40 Å. The moments within atomic spheres, whose radii are about 0.4 of each atom's shortest bond and so grow with it, are V ±0.31, O1 ±0.05, O3 ±0.03 μB.", "This is the lowest state found from 14 collinear starts. On the structure relaxed from parallel spins, rougher runs with fewer k-points give the states these energies in meV per V, by the share of V–V pairs that are opposed: this order (half at 3.08 Å, all at 3.60 Å, half at 5.05 Å and all at 5.10 Å), −17.1; half at 3.08 Å, all at 3.60 Å, half at 5.05 Å and none at 5.10 Å, −17.1; parallel, 0; none at 3.08 Å, none at 3.60 Å, all at 5.05 Å and all at 5.10 Å, 0.0; all at 3.08 Å, none at 3.60 Å, all at 5.05 Å and none at 5.10 Å, +5.1. With each relaxed and with the full k-points, this state lies 18.9 meV per V below parallel spins. The list leaves out further states, from +5.1 up.", "Band gap (PBE): 0.73 eV, indirect. The least direct gap is 0.78 eV. That is in the zone of the magnetic cell, which is twice as large as the crystal's primitive cell and folds its bands."]}, "run_times": {"this_calculation": ["PBE single point, 17 runs: from 3 s (16 atoms, 64 k-points, light settings) to 1.9 min (16 atoms, 64 k-points, spin-polarised, light settings) on 4 vCPUs (AMD EPYC), summing to 8.5 min.", "PBE single point, 3 runs (spin-polarised): from 21 s (16 atoms, 64 k-points, light settings) to 66 s (32 atoms, 32 k-points, light settings) on 16 vCPUs, summing to 1.9 min.", "PBE relaxation, 2 runs (spin-polarised): 27 s (16 atoms, 100 k-points, 9 steps) and 28 s (32 atoms, 48 k-points, 5 steps) on 16 vCPUs (AMD EPYC).", "PBE single point with band energies, 2 runs (32 atoms, 108 k-points, spin-polarised): 36 s (bands at 115 k-points) and 39 s (bands at 33 k-points) on 16 vCPUs.", "Together these used 99 vCPU-minutes."]}}